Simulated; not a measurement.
{"formula": "Rb2In2As2O7", "space_group": "P-3m1", "property": "refractive index and optical absorption", "method": {"name": "r²SCAN by independent particles, moved to HSE06's gap, without excitons, local fields, phonons or spin–orbit coupling", "program": "dft", "known_error": "In our tests on 54 crystals with direct gaps over 1.2 eV, it missed the refractive index measured below the gap by 3% on average, while Abbe numbers were about a quarter too high, and absorption near the edge was often only half the measured."}, "notes": ["The remaining notes are on the crystal's structure and ground state.", "The gap in r²SCAN is typically 20 to 30% too narrow, by our tests."], "values": {"refractive_index_at_long_wavelengths": 1.68, "electronic_permittivity": 2.84, "refractive_index_at_589_nm": 1.72, "refractive_index_at_589_nm_by_polarisation": {"across c": 1.73, "along c": 1.69}, "birefringence_at_long_wavelengths": 0.032, "birefringence_at_589_nm": 0.038, "abbe_number": 27, "onset_of_direct_absorption_at_1_per_μm_eV": 4.48, "onset_above_band_gap_eV": 0.17, "onset_of_direct_absorption_at_10_per_μm_eV": 4.69, "direct_absorption_at_589_nm_per_μm": 0, "efficiency_of_an_ideal_solar_cell_0.5_μm_thick_by_direct_absorption_percent": 0.0}, "structure": {"cell": {"a": 5.868, "c": 9.314}, "sites": [["Rb", "2d", "1/3", "2/3", 0.4107], ["In", "2c", 0, 0, 0.2103], ["As", "2d", "1/3", "2/3", 0.7925], ["O", "1a", 0, 0, 0], ["O", "6i", 0.1835, 0.8165, 0.6936]], "relaxed_in": "r²SCAN", "starting_structure": "a guess, made by putting other elements into a structure that a learned potential had relaxed, and scaling its cell"}, "ground_state": {"method": "r²SCAN", "program": "dft", "energy_above_hull_meV_per_atom": 91, "magnetic_order": "none"}, "notes_on_the_results": {"notes": ["Every transition is moved up by 0.86 eV, which makes the least direct gap 4.31 eV, as in HSE06. That is also its band gap.", "The transition across r²SCAN's least direct gap, at Γ, is weak: its Kane energy 2|p|²/m is 0.29 eV, as a mean over polarisations (0.00 across c and 0.88 along c). The first transition at that point whose mean Kane energy is 1 eV or more lies 0.34 eV higher.", "Some polarisation reaches 1 per μm at 4.33 eV, and at 4.61 eV all of them do, a spread of 0.28 eV. By axis, it is first reached at 4.61 eV across c and 4.33 eV along c.", "Up to 11 eV, the mean ε₂, smoothed by 0.1 eV, has peaks of 2.0 at 4.8 eV, 1.7 at 5.6 eV, 3.5 at 6.2 eV and 2.6 at 10.4 eV.", "The onsets share the error of HSE06's gap. In our tests on crystals other than halides to which it gave 4 to 6 eV, HSE06 missed 14 measured band gaps by 0.4 eV on average, nearly always too narrow, and 28 edges of absorption by as much, either way."]}, "run_times": {"this_property": ["HSE06 single point with band energies (13 atoms, 36 k-points, bands at 3 k-points): 31 s on 16 vCPUs (Intel Xeon).", "r²SCAN single point with independent-particle optics (13 atoms, 75 k-points, 111 bands, k·p interpolation between the k-points): 67 s on 4 vCPUs (Intel Xeon).", "r²SCAN single point with independent-particle optics (13 atoms, 75 k-points, 1 k-point for the optics, 25 empty bands): 18 s on 4 vCPUs (Intel Xeon).", "Together these used 14 vCPU-minutes."]}}